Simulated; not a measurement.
{"formula": "Zr3GeTe3", "space_group": "I4_132", "property": "orbital make-up of the electronic states", "method": {"name": "r²SCAN+rVV10, with Löwdin's projections of the states", "program": "our DFT code", "known_error": "In our tests on 61 crystals, our DFT code and VASP agreed within 0.05 eV on a centre and 1 point on a share nine times in ten, but another choice of orbitals often changes a share by 10 to 60% of itself, and typically moves a centre by 0.1 eV, or by 0.3 for an early metal's d and 0.7 for a metal's p."}, "notes": ["Our DFT code projects the states on free atoms' orbitals, made orthogonal by Löwdin's method, and our own script averages over energy, so counts and shares are approximate.", "A shell's centre is the mean energy of the middle 80% of its filled states, over all its element's atoms, and its marks are the means around their 10% and 90% points. Its count includes its share of the bonds, so a formally empty shell has one too.", "Energies are from the Fermi level, and states are counted down to −17 eV. A shell may have gaps between its marks, so its centre is a mean and needn't be a level. Weight in a distant band can pull a mark far out, and the centre too.", "Densities of states are of both spins, and are converged to about 5%, except beside narrow peaks and in dips. Those at the Fermi level are averaged over about 0.1 eV, so beside a steep edge they take in its tail.", "The rest of the states lies in shells that aren't named, such as most elements' outer s, or in no orbital, as between the atoms. Most metals' empty p shells aren't projected on, so their neighbours' counts and shares take in part of that weight.", "These states are calculated without spin–orbit coupling, which would split Te 5p."], "structure": {"cell": {"a": 11.284}, "sites": [["Zr", "24g", 0.125, 0.1133, 0.3633], ["Ge", "8a", 0.125, 0.125, 0.125], ["Te", "24h", 0.125, 0.3826, 0.8674]], "relaxed_in": "r²SCAN+rVV10", "starting_structure": "a calculated one from the Alexandria database"}, "values": {"filled_shells": {"Zr 4d": {"electrons_per_atom": 3.0, "centre_eV": -2.73, "lower_mark_eV": null, "upper_mark_eV": -0.5}, "Ge 4s": {"electrons_per_atom": 1.3, "centre_eV": -9.12, "lower_mark_eV": -9.4, "upper_mark_eV": -7.7}, "Ge 4p": {"electrons_per_atom": 3.1, "centre_eV": -2.85, "lower_mark_eV": -4.6, "upper_mark_eV": -1.7}, "Te 5s": {"electrons_per_atom": 1.7, "centre_eV": -11.63, "lower_mark_eV": -12.3, "upper_mark_eV": -9.4}, "Te 5p": {"electrons_per_atom": 4.4, "centre_eV": -3.26, "lower_mark_eV": -4.9, "upper_mark_eV": -1.5}}, "states_at_the_fermi_level_per_eV_per_atom": 0.39, "mean_states_per_eV_per_atom_in_ranges_from_the_fermi_level": {"−1.5 to 0 eV": 0.34, "−0.3 to 0 eV": 0.31, "0 to 0.3 eV": 0.37, "0 to 1.5 eV": 0.53}, "shares_at_the_fermi_level_percent": {"Zr 4d": 81, "Te 5p": 14, "Ge 4p": 1, "the rest": 4}, "states_at_the_fermi_level_per_eV_per_atom_of_its_element": {"Zr 4d": 0.74, "Ge 4s": 0.002, "Ge 4p": 0.027, "Te 5s": 0.002, "Te 5p": 0.13}}, "ground_state": {"method": "r²SCAN+rVV10", "program": "our DFT code", "energy_above_hull_meV_per_atom": 0, "magnetic_order": "none"}, "notes_on_the_results": {"notes": ["Part of Zr 4d lies far down, among the s bands, which pull its lower mark down to −7.0 eV, so that isn't given as a value.", "Within 1.5 eV of the Fermi level the density of states, per eV and atom and averaged over about 0.1 eV, is highest (1.27) at the upper end of that range. Within 1.5 eV of the Fermi level it is lowest (0.22) at −0.75 eV."]}, "run_times": {"this_property": ["Our DFT code, r²SCAN+rVV10 single point with density of states (28 atoms, 5×5×5 k-mesh, 9×9×9 k-mesh for the density of states): 3.5 min on 16 vCPUs (Intel Xeon)."]}}